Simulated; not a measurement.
{"formula": "Ti2MnFe", "space_group": "P4/mmm", "property": "orbital make-up of the electronic states", "method": {"name": "r²SCAN, with Löwdin's projections of the states", "program": "our DFT code", "known_error": "In our tests on 61 crystals, our DFT code and VASP agreed within 0.05 eV on a centre and 1 point on a share nine times in ten, but another choice of orbitals often changes a share by 10 to 60% of itself, and typically moves a centre by 0.1 eV, or by 0.3 for an early metal's d and 0.7 for a metal's p."}, "notes": ["Our DFT code projects the states on free atoms' orbitals, made orthogonal by Löwdin's method, and our own script averages over energy, so counts and shares are approximate.", "A shell's centre is the mean energy of the middle 80% of its filled states, over all its element's atoms, and its marks are the means around their 10% and 90% points. Its count includes its share of the bonds, so a formally empty shell has one too.", "Energies are from the Fermi level, and states are counted down to −12 eV, or −17 for Ti 3d. A shell may have gaps between its marks, so its centre is a mean and needn't be a level. Weight in a distant band can pull a mark far out, and the centre too.", "Densities of states are of both spins, and are converged to about 5%, except beside narrow peaks and in dips. Those at the Fermi level are averaged over about 0.1 eV, so beside a steep edge they take in its tail.", "The rest of the states lies in shells that aren't named, such as most elements' outer s, or in no orbital, as between the atoms. Most metals' empty p shells aren't projected on, so their neighbours' counts and shares take in part of that weight.", "The remaining notes are on the crystal's structure and ground state.", "r²SCAN puts the magnetic metals Cr, Fe and Co too low in energy beside many of their compounds, so one that has been made can seem unstable, most of all where that element is among its competing phases.", "r²SCAN can give a metal moments that are too large, or that the real one lacks, and can choose the wrong order."], "caution": "The crystal's structure or ground state is in some doubt; see the notes after the results.", "structure": {"cell": {"a": 4.197, "c": 2.959}, "sites": [["Ti", "2e", 0, 0.5, 0.5], ["Mn", "1a", 0, 0, 0], ["Fe", "1c", 0.5, 0.5, 0]], "relaxed_in": "r²SCAN", "starting_structure": "a calculated one from the Open Quantum Materials Database"}, "values": {"filled_shells": {"Ti 3d": {"electrons_per_atom": 3.0, "centre_eV": -1.86, "lower_mark_eV": -3.4, "upper_mark_eV": -0.5}, "Mn 3d": {"electrons_per_atom": 6.0, "centre_eV": -1.57, "lower_mark_eV": -3.0, "upper_mark_eV": -0.4}, "Fe 3d": {"electrons_per_atom": 7.0, "centre_eV": -1.73, "lower_mark_eV": -3.0, "upper_mark_eV": -0.7}}, "states_at_the_fermi_level_per_eV_per_atom": 0.61, "mean_states_per_eV_per_atom_in_ranges_from_the_fermi_level": {"−1.5 to 0 eV": 1.57, "−0.3 to 0 eV": 0.93, "0 to 0.3 eV": 0.4, "0 to 1.5 eV": 0.62}, "shares_at_the_fermi_level_percent": {"Mn 3d": 40, "Ti 3d": 25, "Fe 3d": 19, "the rest": 16}, "states_at_the_fermi_level_per_eV_per_atom_of_its_element": {"Ti 3d": 0.31, "Mn 3d": 0.97, "Fe 3d": 0.46}}, "ground_state": {"method": "r²SCAN", "program": "our DFT code", "energy_above_hull_meV_per_atom": 18, "magnetic_order": "ferrimagnetic", "kind_of_order_is_decided_in_this_method": false}, "notes_on_the_results": {"notes": ["Within 1.5 eV of the Fermi level the density of states, per eV and atom and averaged over about 0.1 eV, is highest (2.45) at −1.30 eV. It stays above half of that from −2.28 to −0.63 eV, which reaches beyond those 1.5 eV. Within 1.5 eV of the Fermi level it is lowest (0.35) at +0.20 eV.", "The remaining notes are on the crystal's structure and ground state.", "The magnetic order is undecided, since the lowest states are too close to rank with confidence."]}, "run_times": {"this_property": ["Our DFT code, r²SCAN single point with density of states (4 atoms, 972 k-points, 5,632-point k-mesh for the density of states, spin-polarised): 82 s on 4 vCPUs (Intel Xeon)."]}}